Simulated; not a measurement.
{"formula": "Nb2FeRh5", "space_group": "Pbam", "property": "relaxed structure and formation energy", "method": {"name": "r²SCAN", "program": "dft", "known_error": "On magnetic metals in our tests, it missed measured formation enthalpies by 0.08 eV per atom and volumes by 2% on average. Its competing phases and elements may have used any of our builds. Put on one zero, their energies agreed within 0.13 meV per atom in nine of ten, but about one magnetic run in fifty ended in another state."}, "notes": ["A learned potential took the relaxation's first steps, and DFT finished it. No distortion of lower symmetry was looked for, except any that an order of spins or orbitals brings, so the crystal may be unstable against one.", "The hull is built from a list of measured and predicted phases of these elements, in the same method. Most of those were relaxed by a learned potential and then loosely by DFT, which in a few left the potential's cell as it was.", "In our tests the cohesive energies of 22 transition metals missed by 0.4 eV per atom on average, and a compound carries its elements' errors in proportion.", "The states at the Fermi level are averaged over about 0.1 eV.", "A label such as Rh1 counts that element's sites, in the structure's order.", "The formation energy is relative to bcc Nb, ferromagnetic bcc Fe and fcc Rh.", "Our list of phases has no other structure of this formula, so none was compared.", "r²SCAN puts the magnetic metals Cr, Fe and Co too low in energy beside many of their compounds, so one that has been made can seem unstable, most of all where that element is among its competing phases. In our tests, the formation energies of CoSb, Co₂P, Zr₂Co, HfCo₂, FeGe, FeSi and Cr₃Si lay about 0.1 to 0.2 eV per atom above measured ones, but those of Pt's alloys with Cr or Fe (CrPt₃, FePt, FePt₃ and Fe₃Pt) lay about as far below.", "r²SCAN can give a metal moments that are too large, or that the real one lacks, and can choose the wrong order."], "values": {"formation_energy_eV_per_atom": -0.488, "energy_above_hull_meV_per_atom": 4, "cohesive_energy_eV_per_atom": 6.08, "band_gap_eV": 0.0, "states_at_fermi_level_per_eV_per_atom": 0.41, "unenhanced_sommerfeld_coefficient_mJ_per_K2_per_mol_of_atoms": 0.97, "density_g_per_cm3": 10.93, "volume_Å3_per_atom": 14.35, "magnetic_order": "antiferromagnetic", "kind_of_order_is_decided_in_this_method": true, "net_moment_μB_per_formula_unit": 0.0, "dimensions_of_bonding": 3, "is_polar": false, "nearest_neighbours_Å": {"Fe–Rh": 2.67, "Nb–Rh": 2.69}, "neighbours": {"Nb": "10 Rh at 2.69 to 2.75 Å and 2 Fe at 2.79 Å [cuboctahedron]", "Fe": "8 Rh (4 at 2.67, 2 at 2.69 and 2 at 2.72 Å) and 4 Nb at 2.79 Å [cuboctahedron]", "Rh1": "4 Nb at 2.71 Å, 2 Fe at 2.72 Å and 6 Rh (2 at 2.74 and 4 at 2.76 Å) [cuboctahedron]", "Rh2": "2 Fe at 2.67 Å, 4 Nb (1 at 2.70, 2 at 2.72 and 1 at 2.73 Å) and 6 Rh at 2.76 Å [cuboctahedron]", "Rh3": "1 Fe at 2.69 Å, 4 Nb (2 at 2.69 and 2 at 2.75 Å) and 7 Rh (2 at 2.72, 1 at 2.74 and 4 at 2.76 Å) [cuboctahedron]"}, "shortest_distances_of_other_pairs_Å": {"Nb–Nb": 3.76, "Fe–Fe": 3.89}, "lowest_mixture_of_other_formulas": [{"formula": "NbRh3", "space_group": "P6_3/mmc", "share_of_atoms": 0.8, "formation_energy_eV_per_atom": -0.582, "structure_is_from": "the Materials Project"}, {"formula": "Fe", "share_of_atoms": 0.125}, {"formula": "Nb2Rh", "space_group": "P4_2/mnm", "share_of_atoms": 0.075, "formation_energy_eV_per_atom": -0.365, "structure_is_from": "Alexandria"}], "energy_above_that_mixture_meV_per_atom": 4}, "structure": {"cell": {"a": 5.436, "b": 10.847, "c": 3.895}, "sites": [["Nb", "4g", 0.2334, 0.3724, 0], ["Fe", "2b", 0, 0, 0.5], ["Rh", "2d", 0, 0.5, 0.5], ["Rh", "4g", 0.2337, 0.1207, 0], ["Rh", "4h", 0.0218, 0.7527, 0.5]], "relaxed_in": "r²SCAN", "before_relaxation": {"source": "a calculated one from the Alexandria database", "space_group": "Pbam", "cell": {"a": 5.487, "b": 10.95, "c": 3.9}, "sites": [["Nb", "4g", 0.2433, 0.3749, 0], ["Fe", "2b", 0, 0, 0.5], ["Rh", "2d", 0, 0.5, 0.5], ["Rh", "4g", 0.2368, 0.1206, 0], ["Rh", "4h", 0.013, 0.752, 0.5]]}}, "run_times": {"relaxation_and_ground_state": ["The learned potential PET-OMat, first guess at the structure, which DFT may not use (16 atoms): 8 s on 4 vCPUs (AMD EPYC).", "r²SCAN single point, 2 runs (16 atoms): 25 s (48 k-points, spin-polarised) and 28 s (140 k-points, light settings) on 4 vCPUs (Intel Xeon).", "r²SCAN single point, 15 runs (spin-polarised): from 6 s (16 atoms, 192 k-points, light settings) to 95 s (16 atoms, 448 k-points) on 16 vCPUs, summing to 10 min.", "r²SCAN relaxation, 3 runs (spin-polarised): from 17 s (16 atoms, 180 k-points, 6 steps) to 36 s (16 atoms, 180 k-points, 5 steps) on 16 vCPUs, summing to 78 s.", "r²SCAN single point with band energies (32 atoms, 224 k-points, bands at 120 k-points, spin-polarised): 5.9 min on 16 vCPUs (Intel Xeon).", "Together these used 4.7 vCPU-hours."]}}